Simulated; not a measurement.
{"title": "On bare CuO(111), one Cu atom takes 2 hfac", "sort": "removal by an acid", "process": "A model of a step in thermal atomic layer etching. Materials and reagents are varied systematically, so this pair needn't be a known or workable etch.", "surface": "bare CuO(111). The reacting atom is one of the top Cu atoms, chosen for its low coordination. It starts with 3 O as neighbours.", "notation": "Each energy is that of its equation's right side less the left, so it's negative where energy is released. What isn't in square brackets is a gas. hfac is hexafluoroacetylacetonate.", "series": [{"series": "On oxides, a metal atom takes 2 hfac", "what_changes": "the surface", "here": "bare CuO(111)"}, {"series": "On bare CuO(111), one Cu atom takes 2 of an anionic ligand", "what_changes": "the ligand", "here": "hfac"}, {"series": "On bare CuO(111), one Cu atom takes one hfac after another", "what_changes": "their number", "here": 2}, {"series": "On oxides, a metal atom takes as many hfac as its valence", "what_changes": "the surface", "here": "bare CuO(111)"}], "method": {"slab": "The slab was cut from the crystal, at r²SCAN+rVV10's lattice, as a stoichiometric and nonpolar one whose ending the learned potential PET-MAD chose. Both its sides were relaxed in r²SCAN+rVV10 before its lowest atoms were held. Its ions start in high spin, in an antiferromagnetic order. The searches for lower electronic states keep that order, and no Hubbard U is used. For this record DFT relaxed all but the 32 held atoms of the slab's 128 (Cu₆₄O₆₄), in a periodic cell of 11.49 by 12.90 Å at 111° (1.39 nm²) that is 27.5 Å high.", "dft": "Plane-wave PAW DFT in our DFT code, with a cutoff of 570 eV (around which the plane waves fade out), a 2×2 mesh of k-points shifted from Γ by 0.5 and 0.5 of a step, Gaussian smearing of 0.02 eV and a dipole correction. Each gas is one molecule in a box, at the same cutoff. Structures were converged on r²SCAN+rVV10's own forces, to 0.03 eV/Å unless a doubt says otherwise, by our optimiser, in which a learned potential only chooses the next point. Each energy is then a single point with a search for lower electronic states, magnetic ones included. The values in HSE06-D3(BJ), rev-vdW-DF2 and RPBE are such single points on r²SCAN+rVV10's structures, and not those methods' own minima or saddles. RPBE has no dispersion term, so can put a state that dispersion binds, as it does a large adsorbed molecule, far too high.", "search": "Each changed surface was searched with the potential PET-MAD-S 1.6, learned from r²SCAN without spin, with D3(BJ) added, in 432 to 672 relaxations from random starts, short hot dynamics, ligands placed anew, hops of anions and hops of protons. The lowest forms were then annealed and ranked again by a second learned potential, for further starts. Only forms in which every ligand is whole and bonded to the reacting atom, and no other metal atom has moved by over 1.6 Å, were counted. Those counts include a deeper search, from new starts and with more moves of anions, for the surface with 1 hfac on its Cu atom and 1 H on its O atoms, the surface with 2 hfac on its Cu atom and 2 H on its O atoms and the surface without its Cu atom and with 2 H in its place. The vacancy was also searched without the limit on moves, which found nothing over 0.1 eV below the given form. More starts were then made from these states' forms and their relatives' (with other ligands, or more or fewer, on this slab or a like one), and most were first relaxed and ranked with a second learned potential. Such a start led DFT to the given form of [the surface without its Cu atom and with 2 H in its place]. This record's counts and times leave out that ranking, and the starts that weren't kept. Molecules' shapes and spins were searched with the learned potential OrbMol-v2. DFT relaxed the lowest one or few of each, and its own lowest is given. A lower form may exist.", "crystal": "The bulk crystal is CuO in the space group P2_1/c, relaxed in r²SCAN+rVV10, with a 3×6×4 mesh of k-points. It starts as an antiferromagnet, and its largest moment in μB ends at 0.7 in HSE06-D3(BJ), 0.4 in RPBE, 0.3 in rev-vdW-DF2 and 0.6 in r²SCAN+rVV10."}, "known_errors": ["This sort missed our check against whether acetylacetone etches oxide powders continuously, a little or not at all, which tests only an order. Over 9 cases, the energy of an atom's whole removal from one flat face in r²SCAN+rVV10 put 7 of 20 like pairs (35%) in the measured order, where the mark was 75% and chance gives 50%. So these energies alone don't tell which oxides an acid etches. No other acid was tested. Split afterwards, 4 of 6 pairs of one valence were right, but only 3 of the other 14. The likely reason is that these energies lack the entropy of the gas that is used up, and so favour a metal that takes more ligands.", "A search with twice the effort and another seed led DFT to a form of one of the changed surfaces over 0.1 eV lower in 11 of 46 repeated cases (by up to 1.33 eV). Those repeats were made without any deeper search. On halides, slabs with 1.5 to 2.1 times the atoms changed 12 cases' energies by 0.076 eV on average (2.1% of their mean size), and by at most 0.22. VASP, on the same structures and where it found the same total moments, changed 26 cases' energies by 0.035 eV on average (1.3% of their mean size), and by at most 0.18. A finer k-mesh changed 24 cases' energies by 0.007 eV on average (0.2% of their mean size), and by at most 0.08.", "With two or more ligands on the atom, one search alone can miss a far lower form. ", "Molecules and crystals passed our check of the changes between like cases, against measured or tabulated enthalpies, which include the vibrations that these energies lack. r²SCAN+rVV10's mean errors, with their shares of the enthalpies' mean size, were 0.17 eV (5%) for 19 sublimations of halides, 0.10 eV (9%) for 13 gaseous dimers and adducts, 0.31 eV (33%) for 9 gas reactions that each exchange two to four F for Cl (half of it from InF₃ alone) and 0.33 eV (35%) for 4 reactions that form gaseous acetylacetonates. In the first two groups its values mostly lie above the enthalpies. On r²SCAN+rVV10's structures the four shares were 4, 8, 50 and 52% in HSE06-D3(BJ); 11, 10, 39 and 46% in rev-vdW-DF2; 43, 42, 41 and 53% in RPBE; 4, 5, 35 and 24% in ωB97M-V.", "Energies are electronic ones, extrapolated to no smearing, with no zero-point, thermal or entropy terms and no spin–orbit coupling. They hold for this slab and coverage, and the slab's size wasn't varied for this case.", "These are differences between minima. No barrier was calculated, nor any decomposition of the ligands, and each gas is the one written molecule, though some would condense or form larger ones."], "doubts": ["r²SCAN+rVV10 makes CuO's cell 10% shorter along a and 14% longer along b than measured (Crystallography Open Database, 7212242), and the slab has that lattice.", "Some of these results are doubtful; see the notes after them."], "values": [{"quantity": "energy to take up the last ligand from its acid", "definition": "[the surface with 1 hfac on its Cu atom and 1 H on its O atoms] + Hhfac → [the surface with 2 hfac on its Cu atom and 2 H on its O atoms]", "eV": {"r²SCAN+rVV10": -1.36, "HSE06-D3(BJ)": -0.75, "rev-vdW-DF2": -0.85, "RPBE": 0.9}, "agreement": "The 3 methods with dispersion agree on the sign, and span 0.61 eV, or 45% of r²SCAN+rVV10's value. RPBE, without dispersion, has the opposite sign to r²SCAN+rVV10."}, {"quantity": "energy for the atom to leave with its ligands", "definition": "[the surface with 2 hfac on its Cu atom and 2 H on its O atoms] → [the surface without its Cu atom and with 2 H in its place] + Cu(hfac)₂", "eV": {"r²SCAN+rVV10": 2.74, "HSE06-D3(BJ)": 1.94, "rev-vdW-DF2": 1.82}}, {"quantity": "energy of the whole removal from this site", "definition": "[the starting surface] + 2 Hhfac → [the surface without its Cu atom and with 2 H in its place] + Cu(hfac)₂", "eV": {"r²SCAN+rVV10": -1.05, "HSE06-D3(BJ)": -1.12}}, {"quantity": "energy of the whole removal from the bulk crystal", "definition": "[one Cu atom's share of the bulk crystal] + 2 Hhfac → Cu(hfac)₂ + H₂O", "eV": {"r²SCAN+rVV10": -0.05, "HSE06-D3(BJ)": -0.03, "rev-vdW-DF2": -0.02, "RPBE": -0.48}, "agreement": "The 3 methods with dispersion agree on the sign, and span 0.03 eV. RPBE, without dispersion, has the same sign as r²SCAN+rVV10."}], "notes": ["In the search for the surface with 2 hfac on its Cu atom and 2 H on its O atoms, the learned potential met a form 0.88 eV below its own lowest, in which a ligand was no longer bonded to the reacting atom, and which DFT didn't calculate. That form was passed over, so the state may be metastable.", "With 2 hfac, 1 of the surface's own O has changed site. That state's energy includes this, on which the methods can differ much.", "In RPBE and rev-vdW-DF2 a slab has next to no gap where r²SCAN+rVV10 gives it one, so those values are less sure.", "rev-vdW-DF2's values are less sure, since the program warned of the starting surface, the surface with 1 hfac on its Cu atom and 1 H on its O atoms, the surface with 2 hfac on its Cu atom and 2 H on its O atoms and the surface without its Cu atom and with 2 H in its place (changed order, unconfirmed state).", "In rev-vdW-DF2 the atoms' moments differ much from r²SCAN+rVV10's in the starting surface, the surface with 1 hfac on its Cu atom and 1 H on its O atoms, the surface with 2 hfac on its Cu atom and 2 H on its O atoms and the surface without its Cu atom and with 2 H in its place.", "RPBE's values are less sure, since the program warned of the starting surface, the surface with 1 hfac on its Cu atom and 1 H on its O atoms, the surface with 2 hfac on its Cu atom and 2 H on its O atoms and the surface without its Cu atom and with 2 H in its place (changed order, lower energy magnetic state, unconfirmed state, unfinished search).", "In RPBE the atoms' moments differ much from r²SCAN+rVV10's in the starting surface, the surface with 1 hfac on its Cu atom and 1 H on its O atoms, the surface with 2 hfac on its Cu atom and 2 H on its O atoms and the surface without its Cu atom and with 2 H in its place."], "states": {"about": "All of these are r²SCAN+rVV10's, unless a key names another method. An atom's number is its place in the cell, and a bonded neighbour is any atom within about 1.3 times the sum of the covalent radii. Atoms' moments are Hirshfeld's. A slab's gap and edges are those of the whole thin slab at its k-points, surface states and underside included, so they aren't the material's own. Those points omit Γ, so they can overstate even the slab's gap, and serve only to compare states. Where a molecule has no bound empty level, its LUMO is a state of its box. The dipole is the whole cell's, and is positive where its positive end is on top. Numbers differ from state to state. Positions are those of the reacting atom, its ligands and their bonded neighbours, or of the atoms around a vacancy, with the vacuum along +z.", "each": [{"state": "the starting surface", "formula": "Cu₆₄O₆₄", "bonded_neighbours_Å": {"Cu60": "O120 1.81, O112 1.90, O100 1.93"}, "bonds_that_tie_it_to_the_surface_Å": {"Cu60": [1.81, 1.9, 1.93]}, "bader_charges_e": {"Cu60": 0.99}, "moments_muB": {"cell": 0.0, "Cu60": 0.51, "sizes on the other Cu": "0.51 to 0.57"}, "gap_eV": {"r²SCAN+rVV10": 0.4, "HSE06-D3(BJ)": 2.13}, "band_edges_from_the_vacuum_eV": {"r²SCAN+rVV10": {"highest_filled": -5.41, "lowest_empty": -5.01}, "HSE06-D3(BJ)": {"highest_filled": -6.24, "lowest_empty": -4.11}}, "dipole_e_Å": 0.0}, {"state": "the surface with 1 hfac on its Cu atom and 1 H on its O atoms", "formula": "Cu₆₄C₅H₂O₆₆F₆", "other_starts_relaxed_by_dft_lie_higher_by_eV": [0.1, 0.11, 0.11, 0.11], "bonded_neighbours_Å": {"H129": "O120 0.97"}, "bonds_that_tie_it_to_the_surface_Å": {"Cu60": [1.91, 1.93, 1.99]}, "ligands'_bonds_to_metal_atoms_Å": ["hfac: O130–Cu60 2.00, O142–Cu45 2.02"], "rise_from_its_starting_place_Å": 0.12, "bader_charges_e": {"Cu60": 1.14, "O130": -1.19, "O142": -1.2, "sum over the ligands": -0.79}, "moments_muB": {"cell": 0.0, "Cu60": 0.57, "sizes on the other Cu": "0.50 to 0.58"}, "gap_eV": {"r²SCAN+rVV10": 0.4, "HSE06-D3(BJ)": 2.09}, "dipole_e_Å": 0.09}, {"state": "the surface with 2 hfac on its Cu atom and 2 H on its O atoms", "formula": "Cu₆₄C₁₀H₄O₆₈F₁₂", "other_starts_relaxed_by_dft_lie_higher_by_eV": [0.0, 0.0, 0.41, 0.42, 0.42, 0.52], "bonded_neighbours_Å": {"Cu60": "O112 1.93, O100 1.93, O141 1.96", "H143": "O120 0.97", "H158": "O119 0.97"}, "bonds_that_tie_it_to_the_surface_Å": {"Cu60": [1.93, 1.93]}, "ligands'_bonds_to_metal_atoms_Å": ["hfac: O129–Cu62 1.98, O141–Cu60 1.96", "hfac: O144–Cu45 1.94, O156–Cu47 2.06, O156–Cu60 2.24, O156–Cu61 2.20"], "rise_from_its_starting_place_Å": 0.32, "bader_charges_e": {"Cu60": 1.06, "O129": -1.19, "O141": -1.22, "O144": -1.18, "O156": -1.2, "sum over the ligands": -1.61}, "moments_muB": {"cell": 0.0, "Cu60": 0.44, "sizes on the other Cu": "0.41 to 0.57"}, "gap_eV": {"r²SCAN+rVV10": 0.28, "HSE06-D3(BJ)": 1.27}, "band_edges_from_the_vacuum_eV": {"r²SCAN+rVV10": {"highest_filled": -5.12, "lowest_empty": -4.84}, "HSE06-D3(BJ)": {"highest_filled": -5.58, "lowest_empty": -4.31}}, "dipole_e_Å": 0.17}, {"state": "Hhfac", "formula": "C₅H₂O₂F₆", "bonded_neighbours_Å": {"H1": "O14 1.01"}, "bader_charges_e": {"H1": 0.65, "O14": -1.16}}, {"state": "the surface without its Cu atom and with 2 H in its place", "formula": "Cu₆₃H₂O₆₄", "other_starts_relaxed_by_dft_lie_higher_by_eV": [0.12, 0.29, 0.41], "bonded_neighbours_Å": {"H128": "O119 0.98", "H129": "O111 0.97", "O119": "H128 0.98, Cu47 1.92, Cu60 1.93", "O99": "Cu46 1.88, Cu59 1.90, Cu41 1.91", "O111": "H129 0.97, Cu46 1.97, Cu57 1.98, Cu63 1.99"}, "moments_muB": {"cell": -1.0, "sizes on the other Cu": "0.50 to 0.58"}, "gap_eV": {"r²SCAN+rVV10": 0.39, "HSE06-D3(BJ)": 2.08}, "dipole_e_Å": 0.04}, {"state": "Cu(hfac)₂", "formula": "CuC₁₀H₂O₄F₁₂", "bonded_neighbours_Å": {"Cu1": "O14 1.91, O28 1.91, O16 1.91, O2 1.91"}, "bader_charges_e": {"Cu1": 1.24, "O2": -1.15, "O14": -1.15, "O16": -1.15, "O28": -1.15}, "moments_muB": {"molecule": 1.0, "Cu1": 0.63}, "homo_lumo_gap_eV": {"r²SCAN+rVV10": 1.88, "HSE06-D3(BJ)": 4.08}}, {"state": "H₂O", "formula": "H₂O", "bonded_neighbours_Å": {"H1": "O2 0.96"}, "bader_charges_e": {"H1": 0.57, "O2": -1.14}}]}, "notes_on_the_results": {"doubts": ["In the surface with 2 hfac on its Cu atom and 2 H on its O atoms the ligands come within 2.7 Å of their periodic images, so its energy is that of a crowded layer."]}, "run_times": ["r²SCAN+rVV10 relaxation in our DFT code, with the learned potential PET-MAD choosing the steps, 21 runs (128 to 158 atoms): 198 to 1,952 s each on 32 vCPUs (AMD EPYC, AMD EPYC 9755, Intel Xeon).", "r²SCAN+rVV10 single point in our DFT code, with a search for lower electronic states, 21 runs (128 to 158 atoms): 407 to 1,125 s each on 32 vCPUs (AMD EPYC, AMD EPYC 9755, Intel Xeon).", "search for low forms with the learned potential PET-MAD and D3(BJ), 8 runs (129 to 158 atoms): 1,378 to 7,440 s each on 16 vCPUs (AMD EPYC, Intel Xeon).", "search for low forms with the learned potential PET-MAD and D3(BJ) (128 atoms): 2,122 s on 32 vCPUs (AMD EPYC).", "rev-vdW-DF2 single point in our DFT code, with a search for lower electronic states, 5 runs (128 to 158 atoms): 1,757 to 5,864 s each on 32 vCPUs (AMD EPYC, AMD EPYC 9755, Intel Xeon).", "RPBE single point in our DFT code, with a search for lower electronic states, 5 runs (128 to 158 atoms): 2,203 to 6,934 s each on 32 vCPUs (AMD EPYC, AMD EPYC 9755, Intel Xeon).", "HSE06-D3(BJ) single point in our DFT code, with a search for lower electronic states, 3 runs (128 to 129 atoms): 46 to 51 s each on one H100.", "anneals by molecular dynamics, and relaxations with a learned potential, and not DFT, 4 runs (129 to 158 atoms): 86 to 165 s each on one shared H100.", "HSE06-D3(BJ) single point in our DFT code, with a search for lower electronic states (143 atoms): 46 s on one H200.", "HSE06-D3(BJ) single point in our DFT code, with a search for lower electronic states (158 atoms): 1,960 s on 60 vCPUs (Intel Xeon).", "search for a molecule's low forms with the learned potential OrbMol-v2, 3 runs (3 to 29 atoms): 8 to 383 s each on 8 vCPUs (AMD EPYC).", "r²SCAN+rVV10 relaxation of a molecule in our DFT code, with the learned potential OrbMol-v2 choosing the steps, 3 runs (3 to 29 atoms): 14 to 276 s each on 16 vCPUs (AMD EPYC).", "r²SCAN+rVV10 single point of a molecule in our DFT code, with a search for lower electronic states, 2 runs (15 to 29 atoms): 29 to 163 s each on 16 vCPUs (AMD EPYC).", "rev-vdW-DF2 single point of a molecule in our DFT code, with a search for lower electronic states, 2 runs (15 to 29 atoms): 20 to 102 s each on 16 vCPUs (AMD EPYC).", "RPBE single point of a molecule in our DFT code, with a search for lower electronic states, 2 runs (15 to 29 atoms): 13 to 71 s each on 16 vCPUs (AMD EPYC).", "HSE06-D3(BJ) single point of a molecule in our DFT code, with a search for lower electronic states, 2 runs (15 to 29 atoms): 16 to 19 s each on one H200.", "ωB97M-V single point of a molecule in our DFT code, with a search for lower electronic states, 2 runs (15 to 29 atoms): 22 to 35 s each on one H200.", "r²SCAN+rVV10 single point of a molecule in our DFT code, with a search for lower electronic states (3 atoms): 32 s on 8 vCPUs (AMD EPYC).", "rev-vdW-DF2 single point of a molecule in our DFT code, with a search for lower electronic states (3 atoms): 18 s on 8 vCPUs (AMD EPYC).", "RPBE single point of a molecule in our DFT code, with a search for lower electronic states (3 atoms): 11 s on 8 vCPUs (AMD EPYC).", "HSE06-D3(BJ) single point of a molecule in our DFT code, with a search for lower electronic states (3 atoms): 20 s on 8 vCPUs (AMD EPYC).", "ωB97M-V single point of a molecule in our DFT code, with a search for lower electronic states (3 atoms): 66 s on 8 vCPUs (AMD EPYC).", "r²SCAN+rVV10 single point of the bulk crystal in our DFT code, with a search for lower electronic states (16 atoms): 14 s on 16 vCPUs (AMD EPYC).", "rev-vdW-DF2 single point of the bulk crystal in our DFT code, with a search for lower electronic states (16 atoms): 15 s on 16 vCPUs (AMD EPYC).", "RPBE single point of the bulk crystal in our DFT code, with a search for lower electronic states (16 atoms): 12 s on 16 vCPUs (AMD EPYC).", "HSE06-D3(BJ) single point of the bulk crystal in our DFT code, with a search for lower electronic states (16 atoms): 17 s on one H200."]}